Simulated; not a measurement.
{"formula": "AgAsSe2", "space_group": "R-3m", "property": "relaxed structure and ground state", "method": {"name": "PBE0", "program": "dft", "in_general": "The crystal is relaxed with density functional theory in a plane-wave PAW code, using PBE0, a hybrid functional with a quarter of exact exchange, with spin. DFT starts from a learned potential's guess (PET-MAD or PET-OMat) where that lies near the starting structure, and from the starting structure too where the guess goes far. A few collinear magnetic orders are tried wherever a moment survives, and the relaxation keeps the starting symmetry unless such an order lowers it. All this is at 0 K, for perfectly ordered crystals, without zero-point energy, spin–orbit coupling, a Hubbard U or long-range dispersion forces. Here r²SCAN relaxes each crystal first and searches its magnetic orders. PBE0 then relaxes it again on a coarser k-mesh, and its energy is corrected to the usual mesh by the change that r²SCAN shows between the two. In HSE06, where we tested it, that leaves an error of about 2 meV per atom in an insulator, and up to 20 in a metal. Where both functionals give a crystal no moments and a gap of over 0.15 eV, and r²SCAN shows that the coarser mesh displaces its structure, that is corrected in the same way.", "caveats": ["Here k is in the reciprocal axes of the conventional cell. PBE0 is meant for wide gaps. In our tests, those that it put under 5 eV were 0.5 eV too wide on average, though ZnO's and AgCl's were a little too narrow."]}, "values": {"volume_Å3_per_atom": 21.49, "density_g_per_cm3": 6.58, "formation_energy_eV_per_atom": -0.057, "band_gap_eV": 0.91, "least_direct_gap_eV": 1.68, "magnetic_order": "none"}, "structure": {"cell": {"a": 3.881, "c": 19.767}, "sites": [["Ag", "3a", 0, 0, 0], ["As", "3b", 0, 0, 0.5], ["Se", "6c", 0, 0, 0.2432]], "relaxed_in": "PBE0", "starting_structure": "a measured one from the Crystallography Open Database", "before_relaxation": {"space_group": "R-3m", "cell": {"a": 3.915, "c": 20.376}, "sites": [["Ag", "3a", 0, 0, 0], ["As", "3b", 0, 0, 0.5], ["Se", "6c", 0, 0, 0.24]]}}, "measured": ["Measured at an unlisted temperature: a = 3.915 Å and c = 20.376 Å (Izvestiya Vysshikh Uchebnykh Zavedenii, Khimiya i Khimicheskaya Tekhnologiya 28, 7, 1985; COD 1509200). The relaxed volume is 4.7% smaller. In the measured cell, the relaxed fractional coordinates put every atom within 0.07 Å of its measured place."], "notes_on_the_results": {"notes": ["Relaxed AgAsSe₂: space group R-3m, 4 atoms in the primitive cell, 21.49 Å³ per atom, 6.58 g/cm³", "Neighbours: Ag has 6 Se at 2.86 Å [AgSe₆ octahedron, angles 85 to 95°]. As has 6 Se at 2.70 Å [AsSe₆ octahedron]. Se has 3 As at 2.70 Å and 3 Ag at 2.86 Å. The shortest Ag–Ag distance is 3.88 Å.", "Formation energy: −0.057 eV per atom, from fcc Ag (space group Fm-3m), grey As (space group R-3m) and trigonal Se (space group P3_121).", "Magnetism: no moments. No lower state with moments came from a search in r²SCAN, or from a start with high spins in PBE0.", "r²SCAN had relaxed the crystal to 21.45 Å³ per atom. On PBE0's coarser k-mesh, r²SCAN has false forces of up to 0.03 eV/Å and a false stress of up to 0.21 GPa, which couldn't be corrected for. So the structure is less sure than usual.", "Band gap (PBE0): 0.91 eV, indirect, from a point near k = (0.22, 0.22, 0) to a point near k = (0, 0.17, 0.38). The least direct gap is 1.68 eV, at a point near k = (0, 0.19, 0.17). On this structure r²SCAN's gap is 0.13 eV, and its least direct gap is 0.88 eV. Here k is in the reciprocal axes of the conventional cell. PBE0 is meant for wide gaps. In our tests, those that it put under 5 eV were 0.5 eV too wide on average, though ZnO's and AgCl's were a little too narrow."]}, "run_times": {"this_calculation": ["r²SCAN single point, 7 runs (4 atoms): from 3 s (500 k-points) to 8 s (108 k-points, spin-polarised) on 4 vCPUs, summing to 36 s.", "r²SCAN relaxation, 2 runs (4 atoms): 17 s (256 k-points, 5 steps) and 33 s (512 k-points, 7 steps) on 4 vCPUs (Intel Xeon).", "PBE0 single point, 6 runs (4 atoms): from 10 s (196 k-points) to 76 s (108 k-points, spin-polarised) on 16 vCPUs, summing to 2.7 min.", "PBEsol+U single point (4 atoms, 32 k-points, spin-polarised): 3 s on 4 vCPUs (AMD EPYC).", "PBE0 relaxation (4 atoms, 108 k-points, 5 steps): 59 s on 16 vCPUs (Intel Xeon).", "r²SCAN single point with band energies, 4 runs (4 atoms, 256 k-points): from 3 s (bands at 11 k-points) to 6 s (bands at 155 k-points) on 4 vCPUs (Intel Xeon), summing to 18 s.", "PBE0 single point with band energies (4 atoms, 196 k-points, bands at 6 k-points): 63 s on 16 vCPUs (AMD EPYC).", "Together these used 83 vCPU-minutes."]}}